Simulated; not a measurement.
{"property": "how strain changes a hop's barrier", "host": "fluorite-type CaF2", "formula": "CaF2", "defect": "an interstitial Ar", "symbol": "Ar_i", "method": "Plane-wave PAW DFT, in a supercell of 120 sites with one k-point away from Γ, Gaussian smearing of 0.01 eV and no symmetry, at 0 K and without vibrations, dispersion or spin–orbit coupling. The starts are the lowest form and the highest saddle of the lowest path for long-range travel that a search with elastic bands had found in r²SCAN, without strain and with an older build. r²SCAN relaxed the atoms to 0.005 eV/Å without strain, and to 0.01 at each strain of the series. The saddle, to twice those forces, came from a minimum-mode search that tested its curvature and order once but not its ends, and was mostly followed by relaxations across that mode and our own Newton steps along it. HSE06 and PBEsol each moved the atoms again, without strain. Each method has its own lattice and elastic constants, and its cutoff's middle is 570 eV in r²SCAN, 510 eV in HSE06 and 510 eV in PBEsol. Each relaxed cell was searched for lower electronic states. A strained one starts from the unstrained structure and magnetic order, so another form may come lower under strain. Dipoles come from the stress less the perfect supercell's, averaged over the defect's own symmetry.", "known_error": "This kind missed its check against measurements. The main methods missed five measured migration volumes, all small, by 93% of their mean size on average. Only one was in a host with a gap, germanium, where r²SCAN has the right sign but over twice the size. No saddle's anisotropy was checked. A migration volume can depend on the supercell's size, mostly in oxides and Ge. In r²SCAN a larger supercell changed 13 of 77 migration volumes by over 10% and 0.5 Å³, with a median of 19% among those. Ten of them were among the 32 in oxides, and two among the five in Ge.", "definitions": "Strain and stress are positive in tension. The conventional cell's a lies along x and its b in the plane of x and y, and tensors are listed as xx, yy, zz, yz, xz and xy. The elastic dipole is minus the formation energy's slope in the strain, with the atoms' chemical potentials fixed. The relaxation volume is that energy's slope in the pressure, where 1 Å³ is 6.24 meV/GPa. It's the crystal's change of volume at a fixed number of sites. An atom's listed neighbours are only its nearest, and may leave out bonds that are over about a tenth longer. The barrier is the saddle's energy over the lowest form's, which needn't lie beside it, and leaves out the defect's formation. The migration dipole is the saddle's less the mean over the lowest form's orientations, and a positive migration volume means that pressure raises the barrier. Under biaxial strain the crystal is a film on the named plane with a free face, and under uniaxial stress a bar along the named direction with free sides, both by linear elasticity. Slopes are for the printed orientation under each equivalent plane or direction. The series takes at each sign the one that lowers the energy most, as if the defect could turn, and does so for the form and the saddle separately, so it gives the easiest copy of this hop, which needn't be enough for long-range travel. The barrier's slopes hold only while a strain splits the lowest form's orientations by less than kT.", "notes": ["This charge needn't be the stable one at a given Fermi level."], "host_crystal": {"space_group": "Fm-3m", "a_b_c_Å": {"r²SCAN": [5.438, 5.438, 5.438], "HSE06": [5.468, 5.468, 5.468], "PBEsol": [5.42, 5.42, 5.42]}, "volume_per_atom_Å3": {"r²SCAN": 13.4, "HSE06": 13.62, "PBEsol": 13.27}, "bulk_modulus_GPa": {"r²SCAN": 89, "HSE06": 83, "PBEsol": 86}, "elastic_constants_in_r²SCAN_GPa": {"C11": 172, "C12": 48, "C44": 35}, "band_gap_eV": {"r²SCAN": 8.03, "HSE06": 9.34, "PBEsol": 7.24}, "gap_under_pressure_meV_per_GPa": {"r²SCAN": 67.1, "HSE06": 76.0, "PBEsol": 67.5}}, "lowest_form": {"charge": 0, "net_spin_μB": 0, "structure_in_r²SCAN": {"point_group_within_0.1_Å": "m-3m", "in_words": "One Ar lies between the sites, with 8 F at 2.52 Å and 6 Ca at 2.81 Å.", "nearest_atoms_Å": ["Ar 0.00 0.00 0.00", "F 1.46 -1.46 1.45", "F 1.46 1.45 1.45", "F -1.46 -1.45 -1.45", "F -1.46 1.46 -1.45", "F -1.46 -1.45 1.46", "F 1.46 -1.46 -1.46", "F -1.46 1.46 1.46", "F 1.46 1.45 -1.46", "Ca 0.00 2.81 0.00", "Ca 0.00 0.00 -2.81", "Ca 0.00 0.00 2.81", "Ca 0.00 -2.81 0.00", "Ca 2.81 0.00 0.00", "Ca -2.81 0.00 0.00"]}, "Bader_charges_and_volumes_in_r²SCAN": "Ar +0.00 e and 15.0 Å³; the perfect host's Ca +1.69 e and 11.3 Å³; the perfect host's F -0.85 e and 14.4 Å³", "elastic_dipole_eV": {"r²SCAN": [12.1, 12.1, 12.1, 0.0, 0.0, 0.0], "HSE06": [11.7, 11.7, 11.7, 0.0, 0.0, 0.0], "PBEsol": [11.4, 11.4, 11.4, 0.0, 0.0, 0.0]}, "relaxation_volume_Å3": {"r²SCAN": 21.6, "HSE06": 22.5, "PBEsol": 21.2}}, "saddle": {"charge": 0, "net_spin_μB": 0, "structure_in_r²SCAN": {"point_group_within_0.1_Å": "m", "in_words": "One Ar has 4 F at 2.52 to 2.67 Å, 3 Ca at 2.57 to 2.61 Å and 1 F at 2.94 Å, and lies 0.88 Å from a site of F, which in the perfect crystal has 4 neighbours at a mean 2.35 Å. One F lies between the sites, with 7 F at 2.42 to 2.71 Å, 3 Ca at 2.45 to 2.56 Å, 1 Ar at 2.59 Å and 2 Ca at 2.81 to 2.85 Å. The host's other largest moves are Ca by 0.46 Å, Ca by 0.42 Å, Ca by 0.41 Å and F by 0.37 Å.", "nearest_atoms_Å": ["F -0.89 -0.38 -0.87", "Ar 0.89 0.38 0.87", "F -2.50 0.85 0.44", "F 0.43 0.85 -2.49", "Ca -1.11 2.05 -1.11", "F 0.34 -2.17 0.31", "F 3.28 1.06 0.48", "F 0.47 1.05 3.25", "Ca -1.33 -0.79 1.59", "Ca 1.59 -0.80 -1.35", "Ca 1.93 2.47 1.94", "F -2.48 0.85 -2.48", "F -2.55 -2.11 0.32", "F 0.32 -2.09 -2.57", "F -2.42 -1.97 -2.45", "Ca -3.68 -0.56 -1.06", "Ca -1.06 -0.56 -3.71", "F 0.36 3.23 0.37"]}, "Bader_charges_and_volumes_in_r²SCAN": "Ar +0.01 e and 19.5 Å³; F -0.85 e and 11.8 Å³", "elastic_dipole_eV": {"r²SCAN": [14.2, 13.3, 14.2, 3.7, 0.3, 3.7], "HSE06": [13.9, 13.1, 13.9, 3.6, 0.6, 3.6], "PBEsol": [13.5, 12.7, 13.5, 3.5, 0.3, 3.5]}, "relaxation_volume_Å3": {"r²SCAN": 24.9, "HSE06": 26.1, "PBEsol": 24.6}}, "hop": {"largest_moves_between_its_ends": "F by (-1.4, -1.5, -1.4) Å and Ar by (-1.3, 1.4, -1.3) Å", "barrier_eV": {"r²SCAN": 1.03, "HSE06": 1.01, "PBEsol": 0.98}, "migration_dipole_eV": {"r²SCAN": [2.1, 1.3, 2.1, 3.7, 0.3, 3.7], "HSE06": [2.2, 1.4, 2.2, 3.6, 0.6, 3.6], "PBEsol": [2.1, 1.3, 2.1, 3.5, 0.3, 3.5]}, "migration_volume_Å3": {"r²SCAN": 3.3, "HSE06": 3.6, "PBEsol": 3.4}, "slopes_of_the_barrier": {"meV_per_%_of_biaxial_strain": {"(0 0 1), (1 0 0)": {"r²SCAN": -22, "HSE06": -24, "PBEsol": -22}, "(0 1 0)": {"r²SCAN": -35, "HSE06": -36, "PBEsol": -35}}, "meV_per_%_of_strain_under_uniaxial_stress": {"[1 1 0], [0 1 1]": {"r²SCAN": -61, "HSE06": -60, "PBEsol": -57}, "[1 -1 0], [0 1 -1]": {"r²SCAN": 49, "HSE06": 48, "PBEsol": 46}, "[1 0 -1]": {"r²SCAN": -6, "HSE06": -1, "PBEsol": -4}, "[1 0 1]": {"r²SCAN": -13, "HSE06": -18, "PBEsol": -14}}}, "classical_rates_with_an_assumed_prefactor_of_1e13_per_s": {"at_400_°C": {"log10_of_hops_per_s": {"r²SCAN": 5.3, "HSE06": 5.4, "PBEsol": 5.6}, "factor_at_1_GPa_of_pressure": {"r²SCAN": 0.7, "HSE06": 0.68, "PBEsol": 0.69}, "range_of_the_methods_in_decades": 0.3}}}, "agreement_of_the_methods": "Each of the defect's volumes and slopes has 3 methods. Of the 8 that aren't close to zero, they agree on every sign, and their range is a median 6% of the largest size.", "series_in_r²SCAN": {"hydrostatic_pressure": {"volume_change_%": [-1.5, 0.0, 1.5], "pressure_GPa": [1.39, 0.0, -1.29], "lowest_form": {"change_in_formation_energy_meV": [184, 0, -178], "mean_distance_from_Ar_to_its_8_nearest_F_Å": [2.507, 2.519, 2.532]}, "saddle": {"change_in_formation_energy_meV": [212, 0, -206], "mean_distance_from_Ar_to_its_4_nearest_F_Å": [2.553, 2.572, 2.592]}, "barrier_eV": [1.053, 1.025, 0.998]}, "biaxial_strain_on_(0 0 1)_unless_another_is_named": {"strain_%": [-2.0, -1.0, 0.0, 1.0, 2.0], "stress_GPa": [-4.1, -1.99, 0.0, 1.87, 3.64], "volume_change_per_unit_strain": 1.44, "lowest_form": {"change_in_formation_energy_meV": [359, 176, 0, -171, -338], "mean_distance_from_Ar_to_its_8_nearest_F_Å": [2.495, 2.507, 2.519, 2.533, 2.546]}, "saddle": {"plane": ["(0 0 1)", "(0 0 1)", null, "(0 1 0)", "(0 1 0)"], "change_in_formation_energy_meV": [376, 192, 0, -210, -424], "mean_distance_from_Ar_to_its_4_nearest_F_Å": [2.531, 2.551, 2.572, 2.588, 2.602]}, "barrier_eV": [1.043, 1.041, 1.025, 0.986, 0.939]}, "uniaxial_stress_along_[1 1 0]_unless_another_is_named": {"strain_%": [-1.0, 0.0, 1.0], "stress_GPa": [-1.04, 0.0, 1.02], "volume_change_per_unit_strain": 0.38, "lowest_form": {"change_in_formation_energy_meV": [48, 0, -44], "mean_distance_from_Ar_to_its_8_nearest_F_Å": [2.516, 2.519, 2.523]}, "saddle": {"direction": ["[1 -1 0]", null, "[1 1 0]"], "change_in_formation_energy_meV": [-3, 0, -106], "mean_distance_from_Ar_to_its_4_nearest_F_Å": [2.573, 2.572, 2.584]}, "barrier_eV": [0.975, 1.025, 0.964]}}, "run_times": ["r²SCAN relaxation and search for lower states of the perfect supercell, in the DFT code (120 atoms): 142 s on 8 vCPUs (AMD EPYC).", "r²SCAN relaxation and search for lower states, in the DFT code (121 atoms): 149 s on 8 vCPUs (AMD EPYC 9755).", "r²SCAN relaxations and searches for lower states under strain of the perfect supercell, in the DFT code, 5 runs (120 atoms): 189 to 493 s each on 8 vCPUs (AMD EPYC).", "r²SCAN relaxations and searches for lower states under strain, in the DFT code (121 atoms): 1,241 s on 8 vCPUs (AMD EPYC 9755).", "r²SCAN saddle search and search for lower states, in the DFT code (121 atoms): 484 s on 8 vCPUs (AMD EPYC 9755).", "r²SCAN saddle searches and searches for lower states under strain, in the DFT code (121 atoms): 1,181 s on 8 vCPUs (AMD EPYC 9755).", "HSE06 relaxation and search for lower states of the perfect supercell, in the DFT code (120 atoms): 22 s on one H200.", "HSE06 relaxation and search for lower states, in the DFT code (121 atoms): 31 s on one H100.", "HSE06 saddle search and search for lower states, in the DFT code (121 atoms): 26 s on one H100.", "PBEsol relaxation and search for lower states of the perfect supercell, in the DFT code (120 atoms): 75 s on 8 vCPUs (AMD EPYC).", "PBEsol relaxation and search for lower states, in the DFT code (121 atoms): 83 s on 8 vCPUs (AMD EPYC 9755).", "PBEsol saddle search and search for lower states, in the DFT code (121 atoms): 135 s on 8 vCPUs (AMD EPYC 9755)."]}